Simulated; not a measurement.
{"formula": "AgIO3", "space_group": "Pbca", "property": "the gap, split-off energies, and Rashba and valley splittings of an insulator", "method": {"name": "a study of the band edges with spin–orbit coupling, starting from the crystal as relaxed in r²SCAN+rVV10", "program": "dft", "settings": {"functional": "r2SCAN"}, "run_in": "r²SCAN with spin–orbit coupling", "as_run": ["The DFT code calculated the crystal again in r²SCAN with spin–orbit coupling, self-consistently and with no atom moved."], "in_general": "The DFT code finds the band edges self-consistently with spin–orbit coupling, on the ground state's structure. A Rashba or other linear coefficient is half the slope at which the spins' branches part, from where time reversal joins them. In r²SCAN, split-off energies lie typically 5% under the measurements in Carrier and Wei (arXiv:cond-mat/0403409). One giant Rashba splitting matches Sakano's photoemission (arXiv:1205.3005). The gaps are too narrow. The DFT code gives the levels and spins. Our own scripts take their differences and slopes, and take the crystal field out of a split-off energy by Hopfield's model."}, "notes": ["The DFT code calculated the crystal again in r²SCAN with spin–orbit coupling, self-consistently and with no atom moved.", "The crystal has an inversion, which with time reversal keeps every level twofold, so no band's spins are split."], "values": {"band_gap_with_spin–orbit_coupling_in_r²SCAN_in_eV": 2.66, "split-off_energy_of_the_valence_edge_in_r²SCAN_in_eV": null, "spin_splitting_at_the_valence_edge_in_r²SCAN_in_meV": 0, "linear_coefficient_of_the_valence_edge's_spin_splitting_in_r²SCAN_in_eV_Å": 0, "share_of_Rashba's_pattern_in_the_valence_edge's_spins_in_r²SCAN_in_%": 0, "share_of_the_valence_edge's_spins_on_one_axis_in_r²SCAN_in_%": null, "overall_share_of_the_valence_edge's_spins_on_one_axis_in_r²SCAN_in_%": null, "split-off_energy_of_the_conduction_edge_in_r²SCAN_in_eV": null, "spin_splitting_at_the_conduction_edge_in_r²SCAN_in_meV": 0, "linear_coefficient_of_the_conduction_edge's_spin_splitting_in_r²SCAN_in_eV_Å": 0, "share_of_Rashba's_pattern_in_the_conduction_edge's_spins_in_r²SCAN_in_%": 0, "share_of_the_conduction_edge's_spins_on_one_axis_in_r²SCAN_in_%": null, "overall_share_of_the_conduction_edge's_spins_on_one_axis_in_r²SCAN_in_%": null, "valley_splitting_of_the_valence_edge_in_r²SCAN_in_meV": 0}, "structure": {"cell": {"a": 5.367, "b": 7.411, "c": 15.127}, "sites": [["Ag", "8c", 0.2399, 0.1543, 0.2109], ["I", "8c", 0.2243, 0.5969, 0.9189], ["O", "8c", 0.0133, 0.7099, 0.4137], ["O", "8c", 0.0164, 0.5778, 0.0878], ["O", "8c", 0.1719, 0.0968, 0.8037]], "relaxed_in": "r²SCAN+rVV10", "starting_structure": "a calculated one from the Materials Project"}, "notes_on_the_results": {"notes": ["Band gap with the coupling: 2.66 eV, indirect, from a point near k = (0, 0.29, 0) to Γ, against 2.71 eV without it. At the conduction edge's k-point the direct gap is only 32 meV wider. Here k is in the reciprocal axes of the conventional cell.", "Without the coupling, neither edge is a threefold level that lies clear of the other bands, so no split-off energy is given."]}, "run_times": {"this_calculation": ["r²SCAN single point (40 atoms, 18 k-points): 33 s on 4 vCPUs (AMD EPYC).", "r²SCAN single point (40 atoms, 64 k-points): 38 s on 16 vCPUs (Intel Xeon).", "r²SCAN single point with band energies, 2 runs (40 atoms, 18 k-points): 20 s (bands at 11 k-points) and 56 s (bands at 49 k-points) on 16 vCPUs (AMD EPYC).", "r²SCAN+SOC single point with band energies (40 atoms, 18 k-points, with a search for the band edges over many further k-points): 94 s on 16 vCPUs (AMD EPYC).", "Together these used 58 vCPU-minutes."]}}